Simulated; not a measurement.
{"formula": "TaMoAs4", "space_group": "Cm", "property": "relaxed structure and formation energy", "method": {"name": "r²SCAN", "program": "dft", "known_error": "On compounds other than oxides and halides in our tests, it missed measured formation enthalpies by 0.06 eV per atom and volumes by 1.6% on average. Its competing phases and elements may have used any of our builds. Put on one zero, their energies agreed within 0.13 meV per atom in nine of ten, but about one magnetic run in fifty ended in another state."}, "notes": ["A learned potential took the relaxation's first steps, and DFT finished it. No distortion of lower symmetry was looked for, except any that an order of spins or orbitals brings, so the crystal may be unstable against one.", "The values with spin–orbit coupling rest on a further run, with no atom moved. All the others leave it out.", "The hull is built from a list of measured and predicted phases of these elements, in the same method. Most of those were relaxed by a learned potential and then loosely by DFT, which in a few left the potential's cell as it was.", "In our tests the cohesive energies of 22 transition metals missed by 0.4 eV per atom on average, and a compound carries its elements' errors in proportion.", "The states at the Fermi level are averaged over about 0.1 eV.", "A label such as As1 counts that element's sites, in the structure's order.", "The formation energy is relative to bcc Ta, bcc Mo and black As (not its usual form).", "Our list of phases has no other structure of this formula, so none was compared."], "structure": {"cell": {"a": 9.216, "b": 3.383, "c": 7.741, "beta": 119.27}, "sites": [["Ta", "2a", 0, 0, 0], ["Mo", "2a", 0.3117, 0, 0.3959], ["As", "2a", 0.0078, 0, 0.6617], ["As", "2a", 0.2972, 0, 0.7244], ["As", "2a", 0.5614, 0, 0.3052], ["As", "2a", 0.7537, 0, 0.0942]], "relaxed_in": "r²SCAN", "before_relaxation": {"source": "a calculated one from the Open Quantum Materials Database", "space_group": "Cm", "cell": {"a": 9.297, "b": 3.361, "c": 7.802, "beta": 119.11}, "sites": [["Ta", "2a", 0, 0, 0], ["Mo", "2a", 0.3089, 0, 0.3957], ["As", "2a", 0.0065, 0, 0.6616], ["As", "2a", 0.2962, 0, 0.724], ["As", "2a", 0.559, 0, 0.307], ["As", "2a", 0.7535, 0, 0.0936]]}}, "values": {"formation_energy_eV_per_atom": -0.372, "energy_above_hull_meV_per_atom": 30, "cohesive_energy_eV_per_atom": 4.55, "band_gap_eV": 0.0, "states_at_fermi_level_per_eV_per_atom": 0.46, "unenhanced_sommerfeld_coefficient_mJ_per_K2_per_mol_of_atoms": 1.08, "density_g_per_cm3": 9.09, "volume_Å3_per_atom": 17.55, "magnetic_order": "none", "formation_energy_with_spin_orbit_eV_per_atom": -0.371, "band_gap_with_spin_orbit_eV": 0.0, "states_at_fermi_level_with_spin_orbit_per_eV_per_atom": 0.46, "dimensions_of_bonding": 3, "is_polar": true, "nearest_neighbours_Å": {"As–As": 2.47, "Mo–As": 2.59, "Ta–As": 2.65}, "neighbours": {"Ta": "8 As at 2.65 to 2.73 Å, 1 Mo at 3.01 Å and 2 Ta at 3.38 Å", "Mo": "8 As at 2.59 to 2.72 Å and 1 Ta at 3.01 Å", "As1": "3 As (1 at 2.47 and 2 at 2.79 Å), 2 Mo at 2.59 Å and 1 Ta at 2.65 Å", "As2": "3 As (1 at 2.47 and 2 at 2.79 Å), 1 Mo at 2.61 Å and 2 Ta at 2.65 Å", "As3": "3 Mo (2 at 2.66 and 1 at 2.71 Å), 2 Ta at 2.73 Å and 3 As (1 at 2.94 and 2 at 3.01 Å)", "As4": "3 Ta (2 at 2.68 and 1 at 2.70 Å), 2 Mo at 2.72 Å and 3 As (1 at 2.94 and 2 at 3.01 Å)"}, "shortest_distances_of_other_pairs_Å": {"Mo–Mo": 3.38}, "lowest_mixture_of_other_formulas": [{"formula": "MoAs2", "space_group": "C2/m", "share_of_atoms": 0.5, "formation_energy_eV_per_atom": -0.267, "structure_is_from": "the Materials Project"}, {"formula": "TaAs2", "space_group": "C2/m", "share_of_atoms": 0.5, "formation_energy_eV_per_atom": -0.537, "structure_is_from": "the Materials Project"}], "energy_above_that_mixture_meV_per_atom": 30}, "notes_on_the_results": {"notes": ["Through its 8 As, Ta shares faces with 2 Ta and 1 Mo, edges with 6 Mo, and corners with 4 Ta. Through its 8 As, Mo shares faces with 1 Ta and 2 Mo, edges with 6 Ta, and corners with 4 Mo.", "No lower state came from starting with parallel or opposed spins. The first, coarse run had moments, which died in the relaxation."]}, "run_times": {"relaxation_and_ground_state": ["The learned potential PET-MAD, first guess at the structure, which DFT may not use (6 atoms): 11 s on 4 vCPUs (AMD EPYC).", "r²SCAN single point, 8 runs (6 atoms): from 14 s (300 k-points, light settings) to 34 s (810 k-points) on 4 vCPUs (AMD EPYC), summing to 2.8 min.", "r²SCAN single point, 4 runs (12 atoms, spin-polarised, light settings): from 17 s (150 k-points) to 28 s (200 k-points) on 16 vCPUs (AMD EPYC), summing to 90 s.", "r²SCAN relaxation, 2 runs (6 atoms, 384 k-points, spin-polarised, 6 steps): 25 s each on 16 vCPUs (AMD EPYC).", "r²SCAN single point with band energies (6 atoms, 480 k-points, bands at 516 k-points): 14 s on 16 vCPUs (AMD EPYC).", "r²SCAN single point with density of states (6 atoms, 225 k-points, 1,800-point k-mesh for the density of states): 13 s on 16 vCPUs (AMD EPYC).", "r²SCAN+SOC single point with density of states (6 atoms, 225 k-points, 1,800-point k-mesh for the density of states): 38 s on 16 vCPUs (AMD EPYC).", "Together these used 67 vCPU-minutes."]}}